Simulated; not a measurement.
{"formula": "KPbCoCl5", "space_group": "C2/c", "property": "Bader charges", "method": {"name": "r²SCAN+U+rVV10 (U = 2.3 eV on Co), with Bader's analysis of the density", "program": "our DFT code", "known_error": "In our tests on over 100 crystals, our DFT code's and VASP's mean charges of an element differed by 0.01 e in the median, and by about 0.3 e at most, in perchlorates, where our DFT code's match a calculation with all the electrons."}, "notes": ["A Bader charge is not an oxidation state: in a salt it's usually smaller, and in an alloy it also counts how the atoms share the space.", "Our own script averages the atoms' charges, and gives any maximum of the density on a bond between two like atoms of a non-metal or metalloid to those atoms.", "The values leave out spin–orbit coupling.", "The remaining notes are on the crystal's structure and ground state.", "In our tests on five chlorides and bromides, the gap in r²SCAN with a U was up to 1.5 eV too narrow.", "With spin–orbit coupling a gap in r²SCAN+U+rVV10 is usually too narrow, so it needn't be nearer the real one than the gap without.", "r²SCAN+U+rVV10 can choose the wrong magnetic order, or give one to a crystal that really has none."], "values": {"mean_charges_e": {"K": 0.88, "Pb": 1.35, "Co": 1.24, "Cl": -0.69}, "mean_basin_volumes_Å3": {"K": 22.8, "Pb": 24.3, "Co": 13.2, "Cl": 35.2}}, "structure": {"cell": {"a": 8.876, "b": 12.108, "c": 9.693, "beta": 112.74}, "sites": [["K", "4e", 0, 0.3602, 0.25], ["Pb", "4a", 0, 0, 0], ["Co", "4e", 0, 0.684, 0.25], ["Cl", "4e", 0, 0.1113, 0.25], ["Cl", "8f", 0.1351, 0.2093, 0.6421], ["Cl", "8f", 0.1639, 0.4272, 0.9408]], "relaxed_in": "r²SCAN+U+rVV10 (U = 2.3 eV on Co)", "starting_structure": "a calculated one from the Alexandria database"}, "ground_state": {"method": "r²SCAN+U+rVV10", "program": "our DFT code", "energy_above_hull_meV_per_atom": 69, "magnetic_order": "antiferromagnetic"}, "run_times": {"this_property": ["Our DFT code, r²SCAN+U+rVV10 single point with Bader charges (16 atoms, 96 k-points, spin-polarised): 1.8 min on 16 vCPUs (Intel Xeon)."]}}